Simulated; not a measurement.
{"formula": "SrSeO4", "space_group": "P2_1/c", "property": "infrared spectrum", "method": {"name": "r²SCAN, from the harmonic vibrations at Γ and the Born charges", "program": "dft", "known_error": "In our tests of r²SCAN on 200 measured infrared and Raman lines of 41 crystals, half of the frequencies were within 1.6% and nine in ten within 7%, soft ones worst, but no intensity was compared with a measurement."}, "notes": ["By symmetry, the optical modes are 18Ag + 18Bg, seen in Raman spectra alone; and 17Au + 16Bu, seen in infrared spectra alone.", "Only a few kinds of bond are examined in naming a mode's motion, so it may also stretch others.", "The lines are at their harmonic, transverse frequencies. Stability away from Γ wasn't calculated. Intensities are areas, averaged over directions and for a mole of the formula as it's written. A relative one has the largest as 100, and is null where symmetry forbids the line. Brackets give the direction of the field that is absorbed. Only the main shares of the kinetic energy are given.", "The remaining notes are on the crystal's structure and ground state.", "The gap in r²SCAN is typically 20 to 30% too narrow, by our tests."], "caution": "Some of these results are doubtful; see the notes after them.", "structure": {"cell": {"a": 6.871, "b": 7.355, "c": 8.665, "beta": 127.03}, "sites": [["Sr", "4e", 0.1787, 0.1567, 0.2795], ["Se", "4e", 0.3085, 0.665, 0.1935], ["O", "4e", 0.1165, 0.6621, 0.6148], ["O", "4e", 0.1913, 0.5047, 0.2469], ["O", "4e", 0.3287, 0.6099, 0.0194], ["O", "4e", 0.4108, 0.2152, 0.1241]], "relaxed_in": "r²SCAN", "starting_structure": "a measured one from the Crystallography Open Database"}, "values": {"infrared_active_lines": 33, "strongest_line_cm-1": 872, "its_intensity_km_per_mol": 376, "total_intensity_km_per_mol": 2448, "highest_polar_longitudinal_frequency_cm-1": 950, "lines": [{"frequency_cm-1": 63, "symmetry": "Bg", "relative_intensity": null, "raman_active": true, "kinetic_energy": "Sr 47%, O 43%"}, {"frequency_cm-1": 72, "symmetry": "Ag", "relative_intensity": null, "raman_active": true, "kinetic_energy": "Sr 48%, O 28%, Se 24%"}, {"frequency_cm-1": 78, "symmetry": "Au (∥ b)", "relative_intensity": 0, "raman_active": false, "kinetic_energy": "Sr 52%, O 25%, Se 22%"}, {"frequency_cm-1": 79, "symmetry": "Ag", "relative_intensity": null, "raman_active": true, "kinetic_energy": "Sr 45%, Se 32%, O 23%"}, {"frequency_cm-1": 83, "symmetry": "Bu (⊥ b)", "relative_intensity": 4, "raman_active": false, "kinetic_energy": "Sr 45%, O 31%, Se 24%"}, {"frequency_cm-1": 89, "symmetry": "Bg", "relative_intensity": null, "raman_active": true, "kinetic_energy": "O 53%, Se 26%, Sr 21%"}, {"frequency_cm-1": 96, "symmetry": "Ag", "relative_intensity": null, "raman_active": true, "kinetic_energy": "O 51%, Se 32%, Sr 17%", "motion": "shifts SeO₄ groups"}, {"frequency_cm-1": 101, "symmetry": "Au (∥ b)", "relative_intensity": 2, "raman_active": false, "kinetic_energy": "Sr 44%, Se 33%, O 23%"}, {"frequency_cm-1": 108, "symmetry": "Bg", "relative_intensity": null, "raman_active": true, "kinetic_energy": "O 43%, Sr 34%, Se 23%"}, {"frequency_cm-1": 112, "symmetry": "Bg", "relative_intensity": null, "raman_active": true, "kinetic_energy": "Sr 53%, Se 28%, O 19%"}, {"frequency_cm-1": 113, "symmetry": "Bu (⊥ b)", "relative_intensity": 12, "raman_active": false, "kinetic_energy": "O 76%, Sr 21%", "motion": "turns SeO₄ groups"}, {"frequency_cm-1": 116, "symmetry": "Au (∥ b)", "relative_intensity": 0, "raman_active": false, "kinetic_energy": "Sr 50%, O 44%"}, {"frequency_cm-1": 116, "symmetry": "Ag", "relative_intensity": null, "raman_active": true, "kinetic_energy": "Sr 54%, O 39%"}, {"frequency_cm-1": 124, "symmetry": "Bu (⊥ b)", "relative_intensity": 9, "raman_active": false, "kinetic_energy": "O 56%, Se 27%, Sr 17%"}, {"frequency_cm-1": 124, "symmetry": "Bg", "relative_intensity": null, "raman_active": true, "kinetic_energy": "O 67%, Sr 27%", "motion": "turns SeO₄ groups"}, {"frequency_cm-1": 129, "symmetry": "Ag", "relative_intensity": null, "raman_active": true, "kinetic_energy": "Sr 45%, Se 29%, O 26%"}, {"frequency_cm-1": 131, "symmetry": "Ag", "relative_intensity": null, "raman_active": true, "kinetic_energy": "Sr 58%, O 26%, Se 15%"}, {"frequency_cm-1": 134, "symmetry": "Au (∥ b)", "relative_intensity": 4, "raman_active": false, "kinetic_energy": "O 38%, Sr 34%, Se 28%"}, {"frequency_cm-1": 148, "symmetry": "Au (∥ b)", "relative_intensity": 22, "raman_active": false, "kinetic_energy": "O 48%, Sr 38%"}, {"frequency_cm-1": 149, "symmetry": "Bg", "relative_intensity": null, "raman_active": true, "kinetic_energy": "O 38%, Se 34%, Sr 28%", "motion": "shifts SeO₄ groups"}, {"frequency_cm-1": 152, "symmetry": "Bu (⊥ b)", "relative_intensity": 13, "raman_active": false, "kinetic_energy": "Sr 43%, O 30%, Se 28%"}, {"frequency_cm-1": 152, "symmetry": "Ag", "relative_intensity": null, "raman_active": true, "kinetic_energy": "O 72%, Se 19%", "motion": "turns SeO₄ groups"}, {"frequency_cm-1": 153, "symmetry": "Bu (⊥ b)", "relative_intensity": 31, "raman_active": false, "kinetic_energy": "Sr 70%, O 21%"}, {"frequency_cm-1": 170, "symmetry": "Bg", "relative_intensity": null, "raman_active": true, "kinetic_energy": "O 49%, Se 29%, Sr 22%"}, {"frequency_cm-1": 171, "symmetry": "Bg", "relative_intensity": null, "raman_active": true, "kinetic_energy": "Sr 48%, O 40%"}, {"frequency_cm-1": 175, "symmetry": "Au (∥ b)", "relative_intensity": 0, "raman_active": false, "kinetic_energy": "O 79%, Sr 18%", "motion": "turns SeO₄ groups"}, {"frequency_cm-1": 183, "symmetry": "Au (∥ b)", "relative_intensity": 3, "raman_active": false, "kinetic_energy": "O 72%, Se 15%", "motion": "turns SeO₄ groups"}, {"frequency_cm-1": 184, "symmetry": "Bu (⊥ b)", "relative_intensity": 6, "raman_active": false, "kinetic_energy": "O 74%, Sr 22%", "motion": "turns SeO₄ groups"}, {"frequency_cm-1": 193, "symmetry": "Ag", "relative_intensity": null, "raman_active": true, "kinetic_energy": "O 72%, Sr 18%", "motion": "turns SeO₄ groups"}, {"frequency_cm-1": 198, "symmetry": "Au (∥ b)", "relative_intensity": 0, "raman_active": false, "kinetic_energy": "O 76%", "motion": "turns SeO₄ groups"}, {"frequency_cm-1": 200, "symmetry": "Bg", "relative_intensity": null, "raman_active": true, "kinetic_energy": "O 72%, Sr 16%", "motion": "turns SeO₄ groups"}, {"frequency_cm-1": 210, "symmetry": "Ag", "relative_intensity": null, "raman_active": true, "kinetic_energy": "O 94%", "motion": "turns SeO₄ groups"}, {"frequency_cm-1": 214, "symmetry": "Bu (⊥ b)", "relative_intensity": 3, "raman_active": false, "kinetic_energy": "O 91%", "motion": "turns SeO₄ groups"}, {"frequency_cm-1": 308, "symmetry": "Bu (⊥ b)", "relative_intensity": 0, "raman_active": false, "kinetic_energy": "O 97%", "motion": "bends SeO₄ groups"}, {"frequency_cm-1": 311, "symmetry": "Au (∥ b)", "relative_intensity": 0, "raman_active": false, "kinetic_energy": "O 92%", "motion": "bends SeO₄ groups"}, {"frequency_cm-1": 315, "symmetry": "Bg", "relative_intensity": null, "raman_active": true, "kinetic_energy": "O 98%", "motion": "bends SeO₄ groups"}, {"frequency_cm-1": 330, "symmetry": "Ag", "relative_intensity": null, "raman_active": true, "kinetic_energy": "O 97%", "motion": "bends SeO₄ groups"}, {"frequency_cm-1": 364, "symmetry": "Au (∥ b)", "relative_intensity": 27, "raman_active": false, "kinetic_energy": "O 82%, Se 18%", "motion": "bends SeO₄ groups"}, {"frequency_cm-1": 366, "symmetry": "Ag", "relative_intensity": null, "raman_active": true, "kinetic_energy": "O 94%", "motion": "bends SeO₄ groups"}, {"frequency_cm-1": 384, "symmetry": "Bu (⊥ b)", "relative_intensity": 2, "raman_active": false, "kinetic_energy": "O 94%", "motion": "bends SeO₄ groups"}, {"frequency_cm-1": 385, "symmetry": "Ag", "relative_intensity": null, "raman_active": true, "kinetic_energy": "O 84%, Se 16%", "motion": "bends SeO₄ groups"}, {"frequency_cm-1": 394, "symmetry": "Au (∥ b)", "relative_intensity": 15, "raman_active": false, "kinetic_energy": "O 93%", "motion": "bends SeO₄ groups"}, {"frequency_cm-1": 395, "symmetry": "Bg", "relative_intensity": null, "raman_active": true, "kinetic_energy": "O 96%", "motion": "bends SeO₄ groups"}, {"frequency_cm-1": 401, "symmetry": "Bu (⊥ b)", "relative_intensity": 44, "raman_active": false, "kinetic_energy": "O 79%, Se 21%", "motion": "bends SeO₄ groups"}, {"frequency_cm-1": 414, "symmetry": "Ag", "relative_intensity": null, "raman_active": true, "kinetic_energy": "O 79%, Se 21%", "motion": "bends SeO₄ groups"}, {"frequency_cm-1": 414, "symmetry": "Bg", "relative_intensity": null, "raman_active": true, "kinetic_energy": "O 85%", "motion": "bends SeO₄ groups"}, {"frequency_cm-1": 422, "symmetry": "Bu (⊥ b)", "relative_intensity": 3, "raman_active": false, "kinetic_energy": "O 85%", "motion": "bends SeO₄ groups"}, {"frequency_cm-1": 422, "symmetry": "Au (∥ b)", "relative_intensity": 0, "raman_active": false, "kinetic_energy": "O 86%", "motion": "bends SeO₄ groups"}, {"frequency_cm-1": 435, "symmetry": "Bg", "relative_intensity": null, "raman_active": true, "kinetic_energy": "O 82%, Se 17%", "motion": "bends SeO₄ groups"}, {"frequency_cm-1": 441, "symmetry": "Bu (⊥ b)", "relative_intensity": 55, "raman_active": false, "kinetic_energy": "O 73%, Se 26%", "motion": "bends SeO₄ groups"}, {"frequency_cm-1": 454, "symmetry": "Ag", "relative_intensity": null, "raman_active": true, "kinetic_energy": "O 76%, Se 23%", "motion": "bends SeO₄ groups"}, {"frequency_cm-1": 460, "symmetry": "Bg", "relative_intensity": null, "raman_active": true, "kinetic_energy": "O 81%, Se 19%", "motion": "bends SeO₄ groups"}, {"frequency_cm-1": 464, "symmetry": "Au (∥ b)", "relative_intensity": 0, "raman_active": false, "kinetic_energy": "O 78%, Se 21%", "motion": "bends SeO₄ groups"}, {"frequency_cm-1": 834, "symmetry": "Au (∥ b)", "relative_intensity": 92, "raman_active": false, "kinetic_energy": "O 84%, Se 16%", "motion": "stretches Se–O"}, {"frequency_cm-1": 834, "symmetry": "Bu (⊥ b)", "relative_intensity": 32, "raman_active": false, "kinetic_energy": "O 84%, Se 16%", "motion": "stretches Se–O"}, {"frequency_cm-1": 845, "symmetry": "Ag", "relative_intensity": null, "raman_active": true, "kinetic_energy": "O 86%", "motion": "stretches Se–O"}, {"frequency_cm-1": 851, "symmetry": "Bg", "relative_intensity": null, "raman_active": true, "kinetic_energy": "O 97%", "motion": "stretches Se–O"}, {"frequency_cm-1": 859, "symmetry": "Bu (⊥ b)", "relative_intensity": 27, "raman_active": false, "kinetic_energy": "O 92%", "motion": "stretches Se–O"}, {"frequency_cm-1": 860, "symmetry": "Ag", "relative_intensity": null, "raman_active": true, "kinetic_energy": "O 91%", "motion": "stretches Se–O"}, {"frequency_cm-1": 860, "symmetry": "Au (∥ b)", "relative_intensity": 40, "raman_active": false, "kinetic_energy": "O 94%", "motion": "stretches Se–O"}, {"frequency_cm-1": 869, "symmetry": "Ag", "relative_intensity": null, "raman_active": true, "kinetic_energy": "O 82%, Se 18%", "motion": "stretches Se–O antisymmetrically"}, {"frequency_cm-1": 872, "symmetry": "Bu (⊥ b)", "relative_intensity": 100, "raman_active": false, "kinetic_energy": "O 82%, Se 18%", "motion": "stretches Se–O antisymmetrically"}, {"frequency_cm-1": 875, "symmetry": "Bg", "relative_intensity": null, "raman_active": true, "kinetic_energy": "O 80%, Se 20%", "motion": "stretches Se–O antisymmetrically"}, {"frequency_cm-1": 877, "symmetry": "Au (∥ b)", "relative_intensity": 0, "raman_active": false, "kinetic_energy": "O 79%, Se 21%", "motion": "stretches Se–O antisymmetrically"}, {"frequency_cm-1": 888, "symmetry": "Ag", "relative_intensity": null, "raman_active": true, "kinetic_energy": "O 81%, Se 19%", "motion": "stretches Se–O antisymmetrically"}, {"frequency_cm-1": 896, "symmetry": "Bg", "relative_intensity": null, "raman_active": true, "kinetic_energy": "O 79%, Se 21%", "motion": "stretches Se–O antisymmetrically"}, {"frequency_cm-1": 902, "symmetry": "Bu (⊥ b)", "relative_intensity": 94, "raman_active": false, "kinetic_energy": "O 79%, Se 21%", "motion": "stretches Se–O antisymmetrically"}, {"frequency_cm-1": 902, "symmetry": "Bg", "relative_intensity": null, "raman_active": true, "kinetic_energy": "O 79%, Se 20%", "motion": "stretches Se–O antisymmetrically"}, {"frequency_cm-1": 907, "symmetry": "Au (∥ b)", "relative_intensity": 7, "raman_active": false, "kinetic_energy": "O 79%, Se 21%", "motion": "stretches Se–O antisymmetrically"}]}, "ground_state": {"method": "r²SCAN", "program": "dft", "energy_above_hull_meV_per_atom": 0, "magnetic_order": "none"}, "notes_on_the_results": {"notes": ["The second strongest line, at 902 cm⁻¹, is 94% as strong as the strongest, so a small error could make them change places.", "The Born charges, as means over directions and each element's atoms, are 2.64 for Sr, 3.32 for Se and −1.49 for O. A line's dipole needn't follow from the mean Born charges, since their principal values run from −2.20 to −0.93 for O."]}, "run_times": {"this_property": ["r²SCAN DFPT Γ-point phonons, permittivity and Born charges with their ground state (24 atoms, 36 k-points, further k-points of its own for the field's response): 53 s on 16 vCPUs (AMD EPYC)."]}}